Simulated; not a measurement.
{"step": "SiF2* → SiF* + F*", "face": "hexagonal MoSi₂(10-11)", "about": "Part of a network of reactions for the thermal atomic layer deposition of MoSi2 on itself. The slab was cut from the crystal at rev-vdW-DF2's lattice (a = 4.612, c = 6.600 Å), and is 6.8 Å thick, with its lowest 45% of atoms held and Si outermost. In rev-vdW-DF2 it had the lowest surface energy, by only 0.7%, of 24 endings of 6 low-index faces that aren't polar, each in its smallest cell, at chemical potentials midway between those of the film's equilibria with its two neighbouring solids. In rev-vdW-DF2's tests of this slab with Cl, CO and an adatom, a finer k-mesh than the energies' moved an energy of adsorption by up to 0.02 eV (1.5%), a wider cell (where the site was the same) by 0.02 eV (1.3%), and more held layers by 0.03 eV (2.0%), where the percentages are of those energies' mean size. The solid MoSi2 of a cycle's reactions is the usual form, against which this one's static energy is +0.028 eV an atom in rev-vdW-DF2. The film is taken to be this form of the crystal, though it may grow in another, or be amorphous.", "method": "Plane-wave PAW DFT in our DFT code. rev-vdW-DF2 made the structures and vibrations, from starts that learned potentials proposed, and r²SCAN+rVV10, optB88-vdW and RPBE are single points on those structures. optB88-vdW is close kin to rev-vdW-DF2, so their agreement shows little, and RPBE has no dispersion, so it binds large fragments too weakly. A star marks what is adsorbed. Each fragment is alone in its cell on a clean face, where a film that grows is crowded and rough. Energies are electronic, with no zero-point energy unless they say so. The slab is Mo18Si42, with its lowest 27 atoms held, in a cell of 1.07 nm² by 22.5 Å, with a dipole correction. Its k-mesh is 2×2 shifted for structures and 3×3 for energies, which are extrapolated from a Gaussian smearing of 0.2 eV. Each energy had a search for lower electronic states. rev-vdW-DF2's also tested for a magnet, and the other methods have spin only where it found one. Wavenumbers are with the slab held still, so by the reduced mass the stretch of a bond to one of its atoms is too low, by up to about half where that atom is much the lighter. Reactants and products are each at their lowest found, and apart, from runs that aren't among those timed here. Free molecules and solids were relaxed in rev-vdW-DF2 too, in cells and meshes of their own, and each method has one cutoff for them and the slab. Atoms count as bonded within 1.22 times the sum of their covalent radii plus 0.1 Å, and hollows of different stacking aren't told apart.", "search": "The learned potential PET-MAD began 18 scans and 40 guesses with the bonds half made, and refined the lowest, which it also tried at 24 other places. Another learned potential climbed from 32 copies of the lowest tops. DFT tried 4 of the lowest paths, and a lower one may exist. Moves between sites and conformers are taken to be faster than the step. One calculator jumped between all these structures, which is the likely cause of any warning on its trajectory's energy.", "known_errors": ["Against 15 barriers of small molecules on Ru, Rh, Ir and NiAl, derived from measurements (three are those of functionals that match molecular beams, one of them RPBE), the mean absolute error was 0.41 eV (46% of the mean size) in rev-vdW-DF2, 0.50 (55%) in r²SCAN+rVV10, 0.35 (39%) in optB88-vdW and 0.16 (18%) in RPBE. On average rev-vdW-DF2 put the 7 from the gas 0.56 eV (77%) too low, the 5 splittings on the surface 0.29 eV (31%) too low and the 3 recombinations 0.28 eV (22%) too high. In rev-vdW-DF2, 29 differences between them of over 0.2 eV (0.87 on average) were 58% off, and 86% had the right sign. So rev-vdW-DF2 missed our pass mark (0.2 eV and 25%, with differences under 50% off and 85% right in sign). RPBE met it. Trends between faces are barely tested. No measured case had a halogen, a precursor or a large ligand, or was on Mo or a silicide.", "A random 162 steps were searched again on PET-MAD alone, about three times as hard and from another seed. In rev-vdW-DF2 its top was over 0.1 eV lower (about 14% of a typical barrier) in 24, and that much higher in 11. Only 10 of the lower ones were converged saddles that lead to the products, and those were at most 0.5 eV lower.", "As a test of the program alone, VASP made r²SCAN+rVV10 single points on the same structures for 1099 steps of smaller fragments without spin. Its barriers differed from our DFT code's by a mean 0.004 eV (0.6% of their mean size), and by at most 0.03."], "outcome": "The top is a saddle that was converged on DFT's forces, with a negative curvature along its mode. DFT relaxations from its two sides gave the structures before and after it. Those could stop at 0.05 eV/Å, so either may be a shelf and no true minimum.", "top_above_the_reactants_eV": {"rev-vdW-DF2": 0.31, "r²SCAN+rVV10": 0.34, "optB88-vdW": 0.41, "RPBE": 0.4, "range": "0.10 eV, 27% of their mean size (0.10 eV without RPBE)"}, "top_above_the_free_molecule_eV": {"rev-vdW-DF2": -1.83, "r²SCAN+rVV10": -2.23, "optB88-vdW": -1.7, "RPBE": -1.25, "range": "0.98 eV, 56% of their mean size (0.53 eV without RPBE)", "signs": "agree"}, "reaction_energy_eV": {"rev-vdW-DF2": 0.07, "r²SCAN+rVV10": 0.05, "optB88-vdW": 0.15, "RPBE": 0.07, "range": "0.10 eV, of values near zero (0.10 eV without RPBE)", "signs": "agree"}, "rates": {"about": "By transition-state theory, at kT/h over the highest in free energy of the top and the two sides, with no tunnelling, diffusion or count of equivalent paths. Where two fragments meet, a constant is per site, and is to be multiplied by both coverages. The adsorbate's atoms vibrate harmonically on a rigid slab, with imaginary modes and those under 50 cm⁻¹ raised to that, which understates the entropy of what is loosely bound.", "°C": [200, 300, 400], "forward": {"rev-vdW-DF2_zero_point_change_to_the_top_eV": -0.02, "rev-vdW-DF2_prefactor_over_the_top_at_300_°C_per_s": "1.2e+12", "log10_rate_constant_per_s": {"rev-vdW-DF2": [9.0, 9.5, 9.9], "r²SCAN+rVV10": [8.6, 9.2, 9.7], "optB88-vdW": [8.0, 8.7, 9.2], "RPBE": [8.0, 8.7, 9.2], "range": [1.0, 0.8, 0.7], "range_without_RPBE": [1.0, 0.8, 0.7]}}, "backward": {"rev-vdW-DF2_zero_point_change_to_the_top_eV": 0.0, "rev-vdW-DF2_prefactor_over_the_top_at_300_°C_per_s": "1.7e+12", "log10_rate_constant_per_s": {"rev-vdW-DF2": [9.7, 10.1, 10.4], "r²SCAN+rVV10": [9.1, 9.7, 10.1], "optB88-vdW": [9.4, 9.9, 10.3], "RPBE": [8.7, 9.3, 9.7], "range": [1.0, 0.8, 0.7], "range_without_RPBE": [0.6, 0.4, 0.3]}}, "from_the_gas": {"about": "Of an ideal gas that is trapped at every collision, and then either leaves or takes this step, on 15 sites a nm².", "collisions_per_site_and_s_at_10_Pa": [9900.0, 9000.0, 8300.0], "log10_chance_per_collision": {"rev-vdW-DF2": [0.0, 0.0, 0.0], "r²SCAN+rVV10": [0.0, 0.0, 0.0], "optB88-vdW": [0.0, 0.0, 0.0], "RPBE": [0.0, 0.0, 0.0], "range": [0.0, 0.0, 0.0], "range_without_RPBE": [0.0, 0.0, 0.0]}}}, "in_rev-vdW-DF2": {"apart": {"SiF2*": "Si to 1 Mo and 1 Si", "F*": "F to 1 Si", "SiF*": "Si to 2 Mo and 3 Si"}, "along_the_path": {"before": {"eV_against_the_top_on_the_structures_mesh": -0.04, "parting_Si2–F3_Å": 1.65, "bonded": "Si to 2 Mo and 3 Si"}, "top": {"eV_against_the_top_on_the_structures_mesh": 0.0, "parting_Si2–F3_Å": 1.75, "bonded": "Si to 2 Mo and 3 Si; F to 1 Si"}, "after": {"eV_against_the_top_on_the_structures_mesh": -0.14, "parting_Si2–F3_Å": 2.69, "bonded": "Si to 2 Mo and 3 Si; F to 1 Si"}}, "at_the_top": {"bonds_to_the_slab_Å": {"Si2–Mo(s)": [2.54, 2.6], "Si2–Si(s)": [2.76, 2.77, 2.77], "F3–Si(s)": [2.13]}, "own_bonds_Å": {"F1–Si2": 1.62, "Si2–F3": 1.75}, "bader_charge_e": -0.38, "bader_charges_e": {"F1": -0.86, "Si2": 1.35, "F3": -0.88}, "work_function_eV": {"clean": 5.07, "with_it": 5.28}, "d_band_centre_of_the_bonded_atoms_when_clean_eV": -0.19, "largest_move_of_a_slab_atom_Å": 0.21, "wavenumbers_cm-1": "49i 107 154 172 195 254 354 546 819", "structure_Å": "F1 0.00 0.00 1.94; Si2 -0.67 -0.47 0.55; F3 -1.45 -1.85 1.29; Mo(s) 0.33 -1.36 -1.60; Mo(s) -1.05 1.45 -1.16; Si(s) -1.81 -2.69 -0.64; Si(s) 1.42 0.92 -0.61; Si(s) -3.33 0.11 0.01"}}, "notes": ["No barrier was sought between the gas and its adsorbed state."], "run_times": ["a search for a fragment's poses with the learned potential PET-MAD (63 atoms): 315 s on 16 vCPUs (Intel Xeon).", "a search for a step's saddles with the learned potential PET-MAD (63 atoms): 753 s on 16 vCPUs (Intel Xeon).", "rev-vdW-DF2 search for a saddle and its ends in our DFT code, with the learned potential PET-MAD choosing the steps, 2 runs (63 atoms): 230 to 388 s each on 16 vCPUs (AMD EPYC, Intel Xeon).", "rev-vdW-DF2 relaxation of a slab in our DFT code (60 atoms): 35 s on 16 vCPUs (Intel Xeon).", "rev-vdW-DF2 single point on a slab in our DFT code, with a search for lower electronic states, 3 runs (60 to 63 atoms): 17 to 207 s each on 16 vCPUs (AMD EPYC, Intel Xeon).", "r²SCAN+rVV10 single point on a slab in our DFT code, with a search for lower electronic states, 2 runs (60 to 63 atoms): 61 to 85 s each on 16 vCPUs (AMD EPYC, Intel Xeon).", "optB88-vdW single point on a slab in our DFT code, with a search for lower electronic states, 2 runs (60 to 63 atoms): 32 to 101 s each on 16 vCPUs (Intel Xeon).", "RPBE single point on a slab in our DFT code, with a search for lower electronic states, 2 runs (60 to 63 atoms): 33 to 34 s each on 16 vCPUs (Intel Xeon).", "searches for saddles and their ends with a learned potential, and not DFT (63 atoms): 28 s on one shared H100.", "rev-vdW-DF2 force constants of an adsorbate by finite differences in our DFT code (63 atoms): 403 s on 16 vCPUs (Intel Xeon)."]}